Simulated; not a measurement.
{"formula": "La6CoIrPt2", "space_group": "R3", "property": "relaxed structure and formation energy", "method": {"name": "r²SCAN", "program": "our DFT code", "known_error": "On alloys and other crystals with few anions or none in our tests, it missed measured formation enthalpies by 0.05 eV per atom and volumes by 1.5% on average. Its competing phases and elements may have used any of our builds. Put on one zero, their energies agreed within 0.13 meV per atom in nine of ten, but about one magnetic run in fifty ended in another state."}, "notes": ["A learned potential took the relaxation's first steps, and DFT finished it. No distortion of lower symmetry was looked for, except any that an order of spins or orbitals brings, so the crystal may be unstable against one.", "The values with spin–orbit coupling rest on a further run, with no atom moved. All the others leave it out. In our tests on six compounds, our DFT code and VASP differed by 0.01 eV per atom on average in the coupling's effect on the formation energy.", "The hull is built from a list of measured and predicted phases of these elements, in the same method. Most of those were relaxed by a learned potential and then loosely by DFT, which in a few left the potential's cell as it was.", "In our tests the cohesive energies of 22 transition metals missed by 0.4 eV per atom on average, and a compound carries its elements' errors in proportion.", "The states at the Fermi level are averaged over about 0.1 eV.", "A label such as La1 counts that element's sites, in the structure's order.", "The formation energy is relative to double hcp La, ferromagnetic fcc Co (lower in r²SCAN than its usual form), fcc Ir and fcc Pt.", "Our list of phases has no other structure of this formula, so none was compared.", "r²SCAN puts the magnetic metals Cr, Fe and Co too low in energy beside many of their compounds, so one that has been made can seem unstable, most of all where that element is among its competing phases. In our tests, the formation energies of CoSb, Co₂P, Zr₂Co, HfCo₂, FeGe, FeSi and Cr₃Si lay about 0.1 to 0.2 eV per atom above measured ones, but those of Pt's alloys with Cr or Fe (CrPt₃, FePt, FePt₃ and Fe₃Pt) lay about as far below."], "values": {"formation_energy_eV_per_atom": -0.655, "energy_above_hull_meV_per_atom": 100, "cohesive_energy_eV_per_atom": 5.33, "band_gap_eV": 0.0, "states_at_fermi_level_per_eV_per_atom": 0.69, "unenhanced_sommerfeld_coefficient_mJ_per_K2_per_mol_of_atoms": 1.63, "density_g_per_cm3": 8.03, "volume_Å3_per_atom": 30.5, "magnetic_order": "none", "formation_energy_with_spin_orbit_eV_per_atom": -0.629, "band_gap_with_spin_orbit_eV": 0.0, "states_at_fermi_level_with_spin_orbit_per_eV_per_atom": 0.7, "dimensions_of_bonding": 3, "is_polar": true, "nearest_neighbours_Å": {"La–Co": 2.79, "La–Ir": 2.87, "La–Pt": 2.97}, "neighbours": {"La1": "1 Co at 2.79 Å, 1 Ir at 2.95 Å, 2 Pt at 2.97 and 2.98 Å and 10 La at 4.01 to 4.24 Å", "La2": "1 Ir at 2.87 Å, 1 Co at 2.90 Å, 2 Pt at 2.97 and 2.98 Å and 8 La at 3.94 to 4.18 Å", "Co": "6 La (3 at 2.79 and 3 at 2.90 Å) [octahedron, angles 86 to 94°]", "Ir": "6 La (3 at 2.87 and 3 at 2.95 Å) [octahedron, angles 87 to 93°]", "Pt1": "6 La (3 at 2.97 and 3 at 2.98 Å) [octahedron, angles 83 to 98°]", "Pt2": "6 La (3 at 2.97 and 3 at 2.98 Å) [octahedron, angles 85 to 98°]"}, "shortest_distances_of_other_pairs_Å": {"Ir–Pt": 3.66, "Co–Pt": 3.72}, "lowest_mixture_of_other_formulas": [{"formula": "La7Ir3", "space_group": "P6_3mc", "share_of_atoms": 0.333, "formation_energy_eV_per_atom": -0.635, "structure_is_from": "the Materials Project"}, {"formula": "La7Pt3", "space_group": "P6_3mc", "share_of_atoms": 0.333, "formation_energy_eV_per_atom": -0.844, "structure_is_from": "the Materials Project"}, {"formula": "La4Pt3", "space_group": "R-3c", "share_of_atoms": 0.233, "formation_energy_eV_per_atom": -1.126, "structure_is_from": "Alexandria"}, {"formula": "Co", "share_of_atoms": 0.1}], "energy_above_that_mixture_meV_per_atom": 100}, "structure": {"cell": {"a": 7.273, "c": 19.973}, "sites": [["La", "9b", -0.0015, 0.357, 0], ["La", "9b", 0.0296, 0.6842, 0.8349], ["Co", "3a", 0, 0, 0.2583], ["Ir", "3a", 0, 0, 0.7569], ["Pt", "3a", 0, 0, 0.0722], ["Pt", "3a", 0, 0, 0.5736]], "relaxed_in": "r²SCAN", "before_relaxation": {"source": "a calculated one from the Alexandria database", "space_group": "R3", "cell": {"a": 7.281, "c": 20.029}, "sites": [["La", "9b", 0.0009, 0.3543, 0], ["La", "9b", 0.0245, 0.6823, 0.8348], ["Co", "3a", 0, 0, 0.2556], ["Ir", "3a", 0, 0, 0.7547], ["Pt", "3a", 0, 0, 0.0746], ["Pt", "3a", 0, 0, 0.5762]]}}, "notes_on_the_results": {"notes": ["No lower state came from starting with parallel spins."]}, "run_times": {"relaxation_and_ground_state": ["The learned potential PET-OMat, first guess at the structure, which DFT may not use (10 atoms): 13 s on 4 vCPUs (AMD EPYC).", "Our DFT code, r²SCAN single point, 4 runs (10 atoms): from 24 s (5×5×5 k-mesh, light settings) to 71 s (5×5×5 k-mesh, spin-polarised, light settings) on 4 vCPUs (AMD EPYC), summing to 3.8 min.", "Our DFT code, r²SCAN single point (10 atoms, 7×7×7 k-mesh): 17 s on 16 vCPUs (AMD EPYC).", "Our DFT code, r²SCAN relaxation (10 atoms, 5×5×5 k-mesh, 6 steps): 20 s on 16 vCPUs (AMD EPYC).", "Our DFT code, r²SCAN single point with band energies (10 atoms, 196 k-points, bands at 145 k-points): 30 s on 16 vCPUs (AMD EPYC).", "Our DFT code, r²SCAN single point with density of states (10 atoms, 4×4×4 k-mesh, 8×8×8 k-mesh for the density of states): 21 s on 16 vCPUs (AMD EPYC).", "Our DFT code, r²SCAN+SOC single point with density of states (10 atoms, 4×4×4 k-mesh, 8×8×8 k-mesh for the density of states): 75 s on 16 vCPUs (AMD EPYC).", "Together these used 60 vCPU-minutes."]}}